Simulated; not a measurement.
{"formula": "LuCoIr2B2", "space_group": "Cmmm", "property": "optical response and colour of a metal", "method": {"name": "r²SCAN", "program": "dft", "known_error": "In our tests on 21 metals, its reflectance near 633 nm missed the measured one by 4 percentage points in the median, but by 19 to 28 in copper, TiN and AuAl₂, and in an earlier test by 38 in VN."}, "notes": ["The spectrum is that of independent particles, without local fields or spin–orbit coupling. The free electrons' damping isn't calculated, but taken as 0.1 eV. The transitions between bands are smeared by 0.1 eV, and their lifetimes, which would smooth peaks and dips, are left out.", "A reflectance is a flat surface's at normal incidence, and the colour is that of its mirror reflection in daylight. They and ε are means over polarisations. The film is free-standing and has that mean ε, and the sunlight is AM1.5G. The sphere is far smaller than the wavelength, and a value for a range is a mean over photon energy.", "The lowest plasmon is taken as the first energy at which ε₁ rises through zero with an ε₂ under 2, or under 5 if that zero is sharp. The strongest peak of energy loss can lie far higher. Over 8 eV ε₁ often grazes zero, so the plasmon can be many eV wide, and another zero could have counted. Its energy hasn't been tested against measurement."], "structure": {"cell": {"a": 5.409, "b": 8.917, "c": 3.029}, "sites": [["Lu", "2a", 0, 0, 0], ["Co", "2c", 0.5, 0, 0.5], ["Ir", "4f", 0.25, 0.25, 0.5], ["B", "4i", 0, 0.3494, 0]], "relaxed_in": "r²SCAN", "starting_structure": "a calculated one, made by putting other elements into a structure from the Materials Project or the Crystallography Open Database and relaxing it with the learned potential PET-OMat"}, "values": {"unscreened_plasma_energy_of_free_electrons_eV": 3.59, "least_unscreened_plasma_energy_over_polarisations_eV": 2.46, "polarisation_of_plasmon_and_onset": "along c", "lowest_plasmon_eV": 22.2, "interband_onset_eV": null, "reflectance_percent": {"450 nm": 44, "550 nm": 52, "633 nm": 54, "650 nm": 55}, "permittivity_at_633_nm": {"ε1": 3.1, "ε2": 22}, "interband_ε2": {"0.5 eV": 68, "0.75 eV": 37, "1 eV": 24, "1.25 eV": 24, "1.5 eV": 25, "2 eV": 21, "3 eV": 14, "5 eV": 7.4}, "colour_CIELAB": {"L*": 78, "a*": -2, "b*": 7, "C*": 8}, "sunlight_absorbed_by_an_opaque_piece_percent": 45, "daylight_through_a_10_nm_film_percent": 23, "width_of_hyperbolic_range_eV": 0.0, "absorption_of_a_small_sphere_in_water_um2_per_um3": {"400 to 700 nm": 14, "700 to 1350 nm": 4.5}, "mean_interband_ε2_from_800_to_2500_nm": 32}, "ground_state": {"method": "r²SCAN", "program": "dft", "energy_above_hull_meV_per_atom": 0, "magnetic_order": "none"}, "notes_on_the_results": {"notes": ["The free electrons' plasma energy is 3.59 eV (2.5 along a, 3.5 along b and 4.5 along c). The plasmon is given for light polarised along c, where the crystal conducts best. That polarisation's ε₁ first rises through zero at 1.17 eV, but with an ε₂ of 29 that is too damped to count as a plasmon. The lowest zero that is sharp, or has little loss, is the plasmon at 22.20 eV.", "For light polarised along c, the ε₂ of the transitions between bands is already over 1 at 0.3 eV, the lowest energy that is looked at, so no onset is given. A clear window, in which it stays under 1 just above the plasmon, is looked for only where the plasmon lies under 5 eV.", "At 633 nm, by axis, ε is 8.7 + 22i along a, 6.2 + 25i along b and −5.6 + 18i along c. Depending on the polarisation, it reflects 50% along a, 54% along b and 59% along c, a contrast of 8 points by the unrounded values.", "The absorption of a small sphere of it in water has no strong, clear peak between 0.5 and 5 eV, but rises to 48 μm² per μm³ by 5 eV. The sphere's plasmon needs ε₁ near −3.5 and a small ε₂.", "From 1.25 eV to 2.78 eV, ε₁ is negative for one polarisation and positive for another, and that is the widest of several such stretches. But to count as hyperbolic it has to be larger in size than ε₂ in both, and no such range is 0.05 eV wide. Within that stretch it comes nearest at 1.72 eV, where ε is 10 + 22i along a, 9.0 + 28i along b and −9.7 + 23i along c."]}, "run_times": {"this_property": ["r²SCAN single point with independent-particle optics (6 atoms, 792 k-points, 396-point k-mesh for the optics, 87 bands, k·p interpolation between the k-points): 99 s on 4 vCPUs (Intel Xeon)."]}}